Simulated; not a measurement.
{"formula": "Pu3Br3F5", "space_group": "P-62m", "property": "electric field gradients and quadrupole couplings", "method": {"name": "r²SCAN+U (U = 1 eV on Pu)", "program": "dft", "known_error": "In our tests on 74 crystals, none a known magnet or with a U, 83 quadrupole couplings lay typically 10% from the measured ones, but small ones can be far off, and in four salts with nearly degenerate d orbitals Fe's Mössbauer splittings were mostly 1.6 to 3 times too large."}, "notes": ["The gradients are for atoms at rest. Vzz is the tensor's principal value of largest size. A coupling is the size of eQVzz/h, for the isotope's tabulated quadrupole moment Q (Stone, IAEA, INDC(NDS)-0833, 2021). A site's number counts its element's sites in the structure's order.", "Spin–orbit coupling is left out, which can move the gradients at and beside Pu. In our tests it moved some heavy elements' by next to nothing, and Bi's in Bi₂Se₃ by over half.", "The gradients are those of the magnetic state, whose order, uneven filling of the orbitals or slight distortion can give a site a gradient or an asymmetry that the structure's symmetry forbids. Where it makes a site's atoms differ, the largest is given. An NQR line leaves out the hyperfine field of that order, which would split it.", "The remaining notes are on the crystal's structure and ground state.", "The ground state's moments on plutonium are the spins alone, without the orbital moments that spin–orbit coupling brings. The real moments on plutonium, and their order, may be quite different, and in many such metals they vanish.", "r²SCAN+U can choose the wrong magnetic order, or give one to a crystal that really has none."], "caution": "Some of these results are doubtful; see the notes after them.", "structure": {"cell": {"a": 7.37, "c": 5.807}, "sites": [["Pu", "3f", 0.3549, 0, 0], ["Br", "3g", 0.3276, 0, 0.5], ["F", "2c", "1/3", "2/3", 0], ["F", "3f", 0.7151, 0, 0]], "relaxed_in": "r²SCAN+U (U = 1 eV on Pu)", "starting_structure": "a calculated one from the Alexandria database"}, "values": {"sites": {"Pu": {"Vzz_1e21_V_per_m2": null}, "Br": {"Vzz_1e21_V_per_m2": 13.7, "asymmetry": 0.06, "Vzz_axis": "along c (towards a neighbouring Pu)", "isotope": "79Br", "quadrupole_coupling_size_MHz": 102, "highest_NQR_line_MHz": 51.2}, "F1": {"Vzz_1e21_V_per_m2": -2.29, "asymmetry": 0.0}, "F2": {"Vzz_1e21_V_per_m2": -3.51, "asymmetry": 0.34}}}, "ground_state": {"method": "r²SCAN+U", "program": "dft", "energy_above_hull_meV_per_atom": 89, "magnetic_order": "ferromagnetic", "kind_of_order_is_decided_in_this_method": false}, "notes_on_the_results": {"notes": ["In 10²¹ V/m², Vzz comes out as −14.7 (asymmetry 0.31) at Pu. That isn't given as a value, since the f shell may be partly filled, and this calculation can't be relied on for which of its orbitals are filled.", "By Löwdin's projections, Br's p orbital along the axis of Vzz holds 1.71 electrons, and the two across it 1.83 each on average. These counts move charge from anions to cations, so they compare only between sites with like neighbours, and to about 0.03 electron. In our tests an imbalance of under 0.2 electron followed the gradient poorly.", "At F1 and F2, a coarser mesh of k-points may change the gradient by up to a quarter, or by 0.04 × 10²¹ V/m² where it is small.", "The remaining notes are on the crystal's structure and ground state.", "The magnetic order is undecided, since the lowest states are too close to rank with confidence.", "The electrons with a U may settle in several states, and this is the lowest that a search found in this cell.", "The crystal comes out as a metal with its U, which suits insulators: a U favours moments, and an order of charges or orbitals that would open a gap can be missed."]}, "run_times": {"this_property": ["r²SCAN+U single point with electric field gradients, 2 runs (11 atoms, spin-polarised): 57 s (891 k-points) and 1.8 min (441 k-points) on 16 vCPUs.", "r²SCAN+U single point (11 atoms, 432 k-points, spin-polarised): 1.7 min on 16 vCPUs (Intel Xeon).", "Together these used 71 vCPU-minutes."]}}